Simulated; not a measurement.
{"formula": "Au5Ge2Te7", "space_group": "C2", "property": "Mössbauer parameters", "of": {"nucleus": "197Au"}, "method": {"name": "r²SCAN+rVV10", "program": "dft", "known_error": "Those of linear gold(I) were 11 to 38% too small, and those of square-planar gold(III) up to 1.9 mm/s off, most of all where the measured one is near zero."}, "notes": ["Spin–orbit coupling is left out, which can move the gradients at and beside Au and Te. In our tests it moved some heavy elements' by next to nothing, and Bi's in Bi₂Se₃ by over half."], "structure": {"cell": {"a": 13.766, "b": 6.241, "c": 9.811, "beta": 98.51}, "sites": [["Au", "2a", 0, 0, 0], ["Au", "4c", 0.1406, 0.0358, 0.4342], ["Au", "4c", 0.206, 0.5251, 0.1407], ["Ge", "4c", 0.0735, 0.5096, 0.7157], ["Te", "2b", 0, 0.7635, 0.5], ["Te", "4c", 0.0668, 0.267, 0.2122], ["Te", "4c", 0.1456, 0.7686, 0.919], ["Te", "4c", 0.2188, 0.2792, 0.6469]], "relaxed_in": "r²SCAN+rVV10", "starting_structure": "a guess, made by putting other elements into a known structure and scaling its cell"}, "values": {"sites": {"Au1": {"isomer_shift_mm_per_s": null, "quadrupole_splitting_mm_per_s": 0.99, "Vzz_1e21_V_per_m2": 9.26, "asymmetry": 0.22, "Vzz_axis": "at 69° to its shortest bond (to Te)"}, "Au2": {"isomer_shift_mm_per_s": null, "quadrupole_splitting_mm_per_s": 0.61, "Vzz_1e21_V_per_m2": 5.45, "asymmetry": 0.61, "Vzz_axis": "at 80° to its shortest bond (to Te)"}, "Au3": {"isomer_shift_mm_per_s": null, "quadrupole_splitting_mm_per_s": 0.56, "Vzz_1e21_V_per_m2": 5.24, "asymmetry": 0.2, "Vzz_axis": "at 85° to its shortest bond (to Te)"}}}, "ground_state": {"method": "r²SCAN+rVV10", "program": "dft", "energy_above_hull_meV_per_atom": 84, "magnetic_order": "none"}, "notes_on_the_results": {"notes": ["The parameters are for atoms at rest. Velocities are for the γ ray of 77.3 keV. The splitting has the sign of eQVzz, for the ground level's tabulated quadrupole moment Q of +547 mb (Stone, IAEA, INDC(NDS)-0833, 2021). A site's number counts its element's sites in the structure's order.", "At Au1 the isomer shift comes out as +0.38 mm/s.", "At Au2 the isomer shift comes out as +0.24 mm/s.", "At Au3 the isomer shift comes out as +0.37 mm/s.", "By Löwdin's projections in the DFT code, Au1's d orbitals hold 9.74 electrons, and dxy + dx²−y² − (dxz + dyz)/2 − dz² is 0.00, with z along the axis of Vzz; Au2's d orbitals hold 9.75 electrons, and dxy + dx²−y² − (dxz + dyz)/2 − dz² is −0.01, with z along the axis of Vzz; Au3's d orbitals hold 9.74 electrons, and dxy + dx²−y² − (dxz + dyz)/2 − dz² is −0.01, with z along the axis of Vzz. These counts move charge from anions to cations, so they compare only between sites with like neighbours, and to about 0.03 electron. A positive imbalance makes Vzz more positive, but uneven p orbitals, which aren't counted, often outweigh it.", "The isomer shift is against a source in Pt, from the density at the nucleus by a straight line that is fitted to the measured shifts of 12 sites. It misses those by nearly a fifth of their range, so the shift isn't given as a value."]}, "run_times": {"this_property": ["r²SCAN+rVV10 single point with electric field gradients (14 atoms, 480 k-points): 94 s on 16 vCPUs (Intel Xeon).", "r²SCAN+rVV10 single point with electric field gradients on a coarser k-mesh as a check (14 atoms, 240 k-points): 4.7 min on 4 vCPUs (Intel Xeon).", "r²SCAN+rVV10 single point (14 atoms, 240 k-points): 40 s on 16 vCPUs (AMD EPYC).", "Together these used 54 vCPU-minutes."]}}